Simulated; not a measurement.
{"molecule": "In(SH)3", "what": "The cross section and rate for the ionisation of tris(sulfanyl)indium by electrons, with its polarisability, in the gas", "formula": "H3InS3", "ligands": {"SH": "sulfanyl"}, "about": "Each species is calculated as one molecule in vacuum, in its lowest form found. Molecules are chosen to fill series, and some have never been made.", "series": ["The ions of M(SH)3, in the gas", "The ions of InX3, in the gas", "The ions of InMe₃₋ₙ(SH)ₙ, in the gas", "The ions of In(SH)ₙ, in the gas"], "method": {"structure": "The lowest form found of the neutral, a singlet, from starts that the learned potential OrbMol-v2 proposed. It was relaxed in ωB97X-D3(BJ), in PySCF.", "cross_section": "The binary-encounter-Bethe (BEB) model of Kim and Rudd (Phys. Rev. A 50, 3954), a formula with no fitted constant, on the binding and kinetic energies of Hartree–Fock orbitals from PySCF 2.15.1. Those are in def2-TZVP. The level with the largest share (88%) of the orbital that ωB97X-D3(BJ)'s ion lacks is moved to ωB97M-V's vertical ionisation energy, as is any that lies above that, and the others keep Hartree–Fock's energies, which are often too deep. The rates depend strongly on those levels, so they're rougher than the peak. It's the total over all the ions that a collision gives, but leaves out excitation followed by autoionisation. Orbitals of like energies are listed together. Atoms beyond Ne have that basis uncontracted, and SBKJC core potentials, after Huo and Kim (Chem. Phys. Lett. 319, 576). Ionisation from those cores is left out.", "on_G₀W₀'s_levels": "The same sum, on ωB97X-D3(BJ)'s orbitals in that basis, with their binding energies from PySCF's G₀W₀ (density-fitted, by analytic continuation), and with no level moved. Each estimates a band of the photoelectron spectrum, without spin–orbit coupling, though beyond about 20 eV a real band often breaks up into satellites. Levels that DFT puts deeper than 40 eV only keep DFT's energies, and are marked so. A level's make-up is Löwdin's, in the free atoms' orbitals.", "dipole_and_polarisability": "ωB97M-V without its VV10 term, in PySCF, with all electrons in x2c-TZVPPall and diffuse functions. The polarisability is the electronic part alone, from the dipole in small static fields."}, "checks_against_measurements": ["On 13 measured peak cross sections of main-group molecules (etchants, CO2 and halides of Si, Ga, Ge and Sn), BEB on Hartree–Fock's levels is off by a mean of 1.54 Å² (20.6%), and it misses the limits that were set beforehand (20% in values, 50% in their differences, and 85% of those with the right sign). Its mean signed error is -9.8%, and its largest is 3.71 Å². Its differences between related molecules are 38% off, and 10 of the 11 that are clearly not zero have the right sign. On those 13, BEB on G₀W₀'s levels is off by 22.7%, and misses the limits too. On 7 more (alcohols, oxides of nitrogen and C2H2), which are too few to judge, the two are off by 12.5% and 20.6%, or 16.1% and 19.5% with a rough value for SiMe4.", "The rates, and the cross sections away from the peak, aren't checked.", "On 240 measured photoelectron bands up to 20 eV, of 50 small closed-shell molecules with no metal (matched in order), G₀W₀ is off by a mean of 0.24 eV (1.6%) and at most 1.0 eV, which passes the limit of 3% that was set beforehand. On 58 measured first bands of closed shells, many with heavy atoms, G₀W₀ is off by a mean of 0.15 eV (1.3%) and at most 0.5 eV, which passes the limit of 3% that was set beforehand. Radicals' aren't checked.", "On 16 measured polarisabilities (of hydrides, halides, three metallocenes and OsO4), ωB97M-V is off by a mean of 0.31 Å³ (3.6%), which passes the limit of 6% that was set beforehand, as do its trends. It had no case like this one, so this counts as unchecked."], "vertical_ionisation_energy_eV": {"ωB97M-V": 9.84, "PBE0-D3(BJ)": 9.41, "r²SCAN-D4": 9.15, "B2GP-PLYP-D3(BJ)": 9.74, "CCSD(T)": 9.83}, "Hartree–Fock_orbitals_[binding_eV,kinetic_eV,electrons]": [[10.4, 18.8, 4, "moved to the ionisation energy"], [11.1, 16.3, 2], [11.2, 21.9, 4], [13.5, 18.4, 2], [15.0, 19.0, 4], [15.6, 19.4, 2], [25.8, 21.8, 6], [29.4, 116.0, 10], [98.6, 89.6, 6], [145.9, 59.7, 2]], "BEB_cross_section_Å²": {"10 eV": 0.056, "12 eV": 1.11, "15 eV": 3.39, "20 eV": 7.25, "30 eV": 11.7, "50 eV": 15.0, "70 eV": 15.4, "100 eV": 14.5, "200 eV": 11.2, "500 eV": 6.49, "1000 eV": 3.93}, "its_peak": {"eV": 64, "Å²": 15.4}, "BEB_rate_coefficient_for_Maxwellian_electrons_m³_per_s": {"kT = 2 eV": {"value": 5.6e-16, "with_the_methods'_highest_and_lowest_ionisation_energies": [5.6e-16, 7.6e-16]}, "kT = 3 eV": {"value": 4.4e-15, "with_the_methods'_highest_and_lowest_ionisation_energies": [4.4e-15, 5.3e-15]}, "kT = 5 eV": {"value": 2.6e-14, "with_the_methods'_highest_and_lowest_ionisation_energies": [2.6e-14, 3e-14]}, "kT = 10 eV": {"value": 1.2e-13, "with_the_methods'_highest_and_lowest_ionisation_energies": [1.2e-13, 1.3e-13]}}, "on_G₀W₀'s_levels": {"G₀W₀_levels_[binding_eV,kinetic_eV,electrons,make-up]": [[9.9, 19.3, 4, "99% S 3p"], [10.6, 16.5, 2, "83% S 3p"], [10.8, 22.6, 4, "89% S 3p"], [12.9, 18.8, 2, "66% S 3p"], [14.2, 19.3, 4, "58% S 3p, 25% H 1s"], [14.8, 19.9, 2, "52% S 3p, 27% In 5s"], [22.0, 29.9, 4, "60% S 3s"], [22.6, 30.6, 2, "58% S 3s"], [25.3, 121.2, 4, "100% In 4d"], [25.4, 101.6, 6, "85% In 4d"], [86.3, 89.9, 6, "100% In 4p", "DFT's"], [129.4, 60.5, 2, "99% In 4s", "DFT's"]], "BEB_cross_section_Å²": {"10 eV": 0.0314, "12 eV": 1.3, "15 eV": 3.83, "20 eV": 7.91, "30 eV": 12.9, "50 eV": 16.3, "70 eV": 16.6, "100 eV": 15.7, "200 eV": 12.1, "500 eV": 7.0, "1000 eV": 4.24}, "its_peak": {"eV": 64, "Å²": 16.7}, "BEB_rate_coefficient_for_Maxwellian_electrons_m³_per_s": {"kT = 2 eV": 6.3e-16, "kT = 3 eV": 4.9e-15, "kT = 5 eV": 2.9e-14, "kT = 10 eV": 1.3e-13}, "agreement": "Its first level, at 9.91 eV, is 1% above ωB97M-V's vertical ionisation energy. Its peak is 8% above that on Hartree–Fock's levels, and its rate at kT = 3 eV is 11% above theirs."}, "in_ωB97M-V": {"dipole_moment_D": 0.03, "mean_polarisability_Å³": 15.6}, "atoms_in_ωB97X-D3(BJ)_Å": "In 0.000 0.000 0.000; S 2.096 -0.543 -0.931; H 2.294 0.687 -1.423; S -0.864 2.179 -0.241; H -1.982 1.908 0.447; S -1.231 -1.635 1.169; H -0.291 -2.578 1.022", "run_times": ["ωB97X-D3(BJ) relaxations of a neutral species, with its vibrations, and its single points in four functionals and with spin–orbit coupling, and its ions at that structure, its Hartree–Fock orbitals and its dipole in small fields, in PySCF (7 atoms): 694 s on 4 vCPUs (AMD EPYC).", "ωB97X-D3(BJ) single points of a neutral and its cation, with the neutral's Hartree–Fock orbitals and G0W0 levels, in PySCF (7 atoms): 76 s on 4 vCPUs (AMD EPYC)."]}